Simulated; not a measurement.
{"formula": "Ba2LaF6", "space_group": "Immm", "property": "lattice thermal conductivity", "of": {"temperature_K": 300}, "method": {"name": "the phonons' Boltzmann equation with three-phonon, four-phonon and isotope scattering but none by spins, and wave-like tunnelling between branches, on forces from r²SCAN", "program": "The DFT code, phono3py 4.13 and FourPhonon 1.3, with our own scripts for the force constants", "known_error": "In our test of r²SCAN near 300 K on 7 crystals with such strongly damped phonons, it was typically a factor of 1.4 from the measured value, and mostly too low. None of those was a metal or a magnet, or held hydrogen."}, "notes": ["The crystal is taken as perfectly ordered, and any mixing of its elements on one kind of site, as in a solid solution, would usually lower the conductivity, and greatly if their masses differ widely.", "The conductivity is a mean over directions, for the perfect lattice as it is at 0 K, whether or not that survives to this temperature.", "The force constants were fitted to the forces in 130 randomly displaced supercells, without the long-range forces of Born charges, for which the crystal's gap in r²SCAN is too narrow.", "The forces are those of the ferromagnetic state that was calculated, at 0 K. Heat that the spins carry is left out, and so is their scattering of phonons. That scattering would lower the lattice's part, above all where the spins are disordered. In our test at 300 K, MnF₂, MnO and MnTe, and NiO and Fe₂O₃ with a U, came out at 0.7 to 1.4 times their measured conductivities, but Cr₂O₃ at 3.4 times.", "The strongest bonds set the cubic forces' share, which says little of a loosely held atom.", "The carriers' medians are weighted by the heat that each mode carries, and that of the free path needn't be the product of the other two. These medians follow whichever modes still carry the heat, so more scattering can raise them.", "Branches are counted from the lowest at each wavevector.", "The phonons' mesh has 1,170 wavevectors, and a listed mode's share of the heat is that of all its equivalent wavevectors together. The modes nearest Γ also stand for the longer waves that the mesh misses, so their shares, and those of the lowest frequencies, depend on the mesh.", "Tunnelling between branches is in the conductivity, and is left out of the shares of the heat and of the medians.", "The heat capacity and the diffusivity too are the vibrations' alone.", "Wavevectors q are in the reciprocal axes of the conventional cell.", "The remaining notes are on the crystal's structure and ground state.", "r²SCAN can choose the wrong magnetic order, or give one to a crystal that really has none."], "caution": "Some of these results are doubtful; see the notes after them.", "structure": {"cell": {"a": 4.219, "b": 6.286, "c": 12.731}, "sites": [["Ba", "4i", 0, 0, 0.3445], ["La", "2a", 0, 0, 0], ["F", "4h", 0, 0.2972, 0.5], ["F", "8l", 0, 0.219, 0.1639]], "relaxed_in": "r²SCAN", "starting_structure": "a calculated one from the Alexandria database"}, "values": {"conductivity_W_per_m_K": 3.0, "conductivity_by_axis_W_per_m_K": {"a": 3.0, "b": 2.9, "c": 3.1}, "isotopically_pure_conductivity_W_per_m_K": 3.0, "conductivity_in_100_nm_grains_W_per_m_K": 2.1, "conductivity_by_axis_within_one_100_nm_grain_W_per_m_K": {"a": 2.1, "b": 2.0, "c": 2.1}, "frequency_below_which_heat_is_carried_in_100_nm_grains_cm-1": {"50%": 56, "90%": 131}, "percent_of_heat_by_the_lowest_three_branches_in_100_nm_grains": 68, "lattice_thermal_diffusivity_mm2_per_s": 1.5, "isochoric_heat_capacity_MJ_per_m3_K": 2.05, "heat_carriers": {"median_free_path_nm": 32, "median_speed_km_per_s": 2.2, "median_lifetime_ps": 11, "percent_of_heat_capacity_that_carries_half_the_heat": 0.71}, "frequency_below_which_heat_is_carried_cm-1": {"50%": 42, "90%": 109}, "percent_of_heat_by_frequency_cm-1": {"0 to 20": 19, "20 to 40": 30, "40 to 60": 20, "60 to 80": 12, "80 to 100": 7, "100 to 120": 4, "120 to 140": 2, "140 to 160": 1, "over 160": 5}, "percent_of_heat_by_branch": {"1": 27, "2": 26, "3": 25, "4": 5, "5": 3, "6": 3, "7 to 27": 12}, "modes_that_carry_the_most_heat": [{"branch": 1, "at": "q = (0, 0, 1/5)", "equivalent_wavevectors": 2, "frequency_cm-1": 11, "speed_km_per_s": 2.1, "lifetime_ps": 320, "percent_of_heat": 3.5}, {"branch": 3, "at": "q = (1/13, 0, 1/5)", "equivalent_wavevectors": 4, "frequency_cm-1": 34, "speed_km_per_s": 4.1, "lifetime_ps": 33, "percent_of_heat": 2.7}, {"branch": 1, "at": "q = (1/13, 0, 0)", "equivalent_wavevectors": 2, "frequency_cm-1": 12, "speed_km_per_s": 2.0, "lifetime_ps": 200, "percent_of_heat": 2.5}, {"branch": 3, "at": "q = (0, 0, 1/5)", "equivalent_wavevectors": 2, "frequency_cm-1": 24, "speed_km_per_s": 4.5, "lifetime_ps": 46, "percent_of_heat": 2.3}, {"branch": 3, "at": "q = (1/13, 0, 0)", "equivalent_wavevectors": 2, "frequency_cm-1": 27, "speed_km_per_s": 4.3, "lifetime_ps": 39, "percent_of_heat": 2.2}, {"branch": 3, "at": "q = (1/13, 1/9, 1/5)", "equivalent_wavevectors": 8, "frequency_cm-1": 44, "speed_km_per_s": 4.2, "lifetime_ps": 12, "percent_of_heat": 1.9}, {"branch": 3, "at": "q = (0, 1/9, 0)", "equivalent_wavevectors": 2, "frequency_cm-1": 25, "speed_km_per_s": 4.2, "lifetime_ps": 35, "percent_of_heat": 1.9}, {"branch": 3, "at": "q = (0, 1/9, 1/5)", "equivalent_wavevectors": 4, "frequency_cm-1": 36, "speed_km_per_s": 4.5, "lifetime_ps": 18, "percent_of_heat": 1.7}], "heat_capacity_weighted_anharmonic_linewidth_percent_of_frequency": 4.6, "cubic_forces_at_classical_thermal_displacements_percent_of_harmonic": 24, "four_phonon_percent_of_heat_carrying_phonons_scattering": 8, "tunnelling_percent_of_conductivity": 9}, "ground_state": {"method": "r²SCAN", "program": "dft", "energy_above_hull_meV_per_atom": 73, "magnetic_order": "ferromagnetic", "kind_of_order_is_decided_in_this_method": false}, "notes_on_the_results": {"notes": ["The conductivity would be 9% higher without four-phonon scattering, and unchanged in the relaxation-time approximation.", "Our own correction for the longest sound waves, which phono3py's mesh samples poorly, gives 13% of the conductivity.", "The grains' walls are taken to scatter every phonon. The conductivity in grains includes 0.27 W/(m K) of tunnelling, which was calculated again with the walls' scattering added to the modes' widths. The values by axis within one grain include tunnelling.", "Tunnelling isn't calculated again for the mean values without four-phonon scattering and with one isotope of each element, but is held at 0.27 W/(m K).", "By the fitted force constants, the lowest optical mode at Γ is 72 cm⁻¹, moving the atoms mostly along a, with 98% of its kinetic energy on Ba; and the lowest mode of the waves that double the cell, at q = (1/2, 0, 1/2), is 45 cm⁻¹, moving the atoms mostly along b, with 82% of its kinetic energy on La and 16% on F. A mode can be low because its atoms are heavy, so these shares needn't show which atom is held most loosely. But a separate calculation by frozen waves gave 30 cm⁻¹ for the lowest mode of the waves that double the cell. So at least one of the two calculations is off there, and the conductivity may be too.", "At 300 K its phonons are strongly damped. Heat then also shifts their frequencies, which is left out, and can change the value by a third or more.", "A separate calculation of its harmonic spectrum, by frozen waves, found no imaginary mode at its own wavevectors.", "The remaining notes are on the crystal's structure and ground state.", "The magnetic order is undecided, since a rougher run with opposed spins, which are slight within the atomic spheres, ended near or below parallel spins and wasn't followed up.", "In r²SCAN, a gap as narrow as this crystal's is often half the real one, or less."]}, "run_times": {"this_property": ["Drawing of randomly displaced supercells: 1 s on 4 vCPUs (AMD EPYC).", "r²SCAN single point, 136 runs (spin-polarised): from 15 s (27 atoms, 32 k-points) to 2.6 min (45 atoms, 36 k-points) on 16 vCPUs, summing to 1.9 h.", "phono3py and FourPhonon, phonon Boltzmann transport with three-phonon scattering and randomly sampled four-phonon processes, after a fit of force constants to given forces (9 atoms, 1,170 three-phonon q-points): 3.7 min on 16 vCPUs (Intel Xeon).", "Together these used 31 vCPU-hours."]}}